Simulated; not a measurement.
{"formula": "La2ZnP4", "space_group": "P-4m2", "property": "optical response and colour of a metal", "method": {"name": "r²SCAN", "program": "dft", "known_error": "In our tests on 21 metals, its reflectance near 633 nm missed the measured one by 4 percentage points in the median, but by 19 to 28 in copper, TiN and AuAl₂, and in an earlier test by 38 in VN."}, "notes": ["The spectrum is that of independent particles, without local fields or spin–orbit coupling. The free electrons' damping isn't calculated, but taken as 0.1 eV. The transitions between bands are smeared by 0.1 eV, and their lifetimes, which would smooth peaks and dips, are left out.", "A reflectance is a flat surface's at normal incidence, and the colour is that of its mirror reflection in daylight. They and ε are means over polarisations. The film is free-standing and has that mean ε, and the sunlight is AM1.5G. The sphere is far smaller than the wavelength, and a value for a range is a mean over photon energy. The dip is the lowest clear local minimum from 390 to 750 nm, and its place is only rough.", "r²SCAN misplaces the f levels of La, so the transitions from or to them are unreliable.", "The lowest plasmon is taken as the first energy at which ε₁ rises through zero with an ε₂ under 2, or under 5 if that zero is sharp. The strongest peak of energy loss can lie far higher. Over 8 eV ε₁ often grazes zero, so the plasmon can be many eV wide, and another zero could have counted. Its energy hasn't been tested against measurement."], "values": {"unscreened_plasma_energy_of_free_electrons_eV": 4.69, "least_unscreened_plasma_energy_over_polarisations_eV": 0.57, "polarisation_of_plasmon_and_onset": "across c", "lowest_plasmon_eV": 15.05, "interband_onset_eV": null, "reflectance_percent": {"450 nm": 35, "550 nm": 31, "633 nm": 32, "650 nm": 33}, "permittivity_at_633_nm": {"ε1": 4.7, "ε2": 6.3}, "dip_in_reflectance": {"wavelength_nm": 600, "reflectance_percent": 31}, "interband_ε2": {"0.5 eV": 9.9, "0.75 eV": 17, "1 eV": 8.6, "1.25 eV": 8.9, "1.5 eV": 5.9, "2 eV": 6.1, "3 eV": 10, "5 eV": 8.4}, "colour_CIELAB": {"L*": 63, "a*": 2, "b*": -5, "C*": 5}, "sunlight_absorbed_by_an_opaque_piece_percent": 51, "daylight_through_a_10_nm_film_percent": 50, "width_of_hyperbolic_range_eV": 1.28, "absorption_of_a_small_sphere_in_water_um2_per_um3": {"400 to 700 nm": 14, "700 to 1350 nm": 9.3}, "mean_interband_ε2_from_800_to_2500_nm": 10}, "structure": {"cell": {"a": 3.843, "c": 10.328}, "sites": [["La", "2g", 0, 0.5, 0.2603], ["Zn", "1a", 0, 0, 0], ["P", "1c", 0.5, 0.5, 0.5], ["P", "1d", 0, 0, 0.5], ["P", "2g", 0, 0.5, 0.8588]], "relaxed_in": "r²SCAN", "starting_structure": "a guess, made by putting other elements into another crystal's structure, and relaxing or resizing it with learned potentials"}, "ground_state": {"method": "r²SCAN", "program": "dft", "energy_above_hull_meV_per_atom": 162, "magnetic_order": "none"}, "notes_on_the_results": {"notes": ["The free electrons' plasma energy is 4.69 eV (5.7 across c and 0.6 along c). The plasmon is given for light polarised across c, where the crystal conducts best. That polarisation's ε₁ first rises through zero at 1.87 eV, but with an ε₂ of 5.8 that is too damped to count as a plasmon. The lowest zero that is sharp, or has little loss, is the plasmon at 15.05 eV.", "Up to 8 eV, the mean ε₂ of the transitions between bands has a local peak of 15 at 3.8 eV. For light polarised across c, the ε₂ of the transitions between bands is already over 1 at 0.3 eV, the lowest energy that is looked at, so no onset is given. A clear window, in which it stays under 1 just above the plasmon, is looked for only where the plasmon lies under 5 eV.", "At 633 nm, depending on the polarisation, it reflects 30% across c and 35% along c, a contrast of 4 points by the unrounded values.", "Between 0.5 and 5 eV, a small sphere of it in water absorbs with its most prominent peak at 1.72 eV, where its cross-section for each volume is 23 μm² per μm³ and ε is −2.8 + 5.6i for the polarisation that absorbs most. By 5 eV that cross-section has risen further, to 53. The sphere's plasmon needs ε₁ near −3.5 and a small ε₂.", "From 0.3 eV, the lowest energy that is looked at, to 1.58 eV the crystal is hyperbolic: ε₁ is negative for one polarisation and positive for another, and in both larger in size than ε₂. The loss matters least at 0.48 eV, where ε is −130 + 43i across c and 15 + 1.8i along c. Its upper end is set by the negative ε₁, and just beyond it ε is −5.9 + 6.1i across c."]}, "run_times": {"this_property": ["r²SCAN single point with independent-particle optics (7 atoms, 384 k-points, 192-point k-mesh for the optics, 97 bands, k·p interpolation between the k-points): 1.8 min on 4 vCPUs (Intel Xeon)."]}}